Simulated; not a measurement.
{"formula": "MgZnSi2P4", "space_group": "I-4", "property": "surface energy and band edges", "of": {"face": "(0 0 1)", "terminations": ["half a plane of MgSi, with 2 P at 1.35 Å beneath it as cut", "half a plane of MgSi, with 2 P at 1.34 Å beneath it as cut"]}, "method": {"name": "r²SCAN on a slab, with HSE06 for the band edges that are marked so", "program": "dft", "known_error": "In our tests on ten faces, ionisation energies were on average 0.4 eV off in HSE06 and 0.8 in r²SCAN, and up to 1.1 and 1.7 too low (MgO), and seven faces' affinities 0.3 and 0.4 eV off on average, and up to 0.9 and 1.2; the surface energy is untested."}, "notes": ["The band edges are the crystal's own, and leave out the face's states in the gap, which either side may hold.", "The cut leaves half of one plane on each side, and a face that ends in a whole plane can have very different values.", "The cut breaks 6.6 Mg–P (2.50 Å) and 6.6 Si–P (2.25 Å) bonds per nm², for the two new faces together.", "The slab's two sides differ, so its energy and stress are their means, and any pair of numbers is in the order of the terminations.", "The slab is bare and stoichiometric. A learned potential (PET-OMat) chose its cut and starting positions, from which r²SCAN relaxed it, with its middle held. A reconstruction may have been missed.", "The remaining notes are on the crystal's structure and ground state.", "The gap in r²SCAN is typically 20 to 30% too narrow, by our tests."], "caution": "Some of these results are doubtful; see the notes after them.", "structure": {"cell": {"a": 5.525, "c": 10.435}, "sites": [["Mg", "2a", 0, 0, 0], ["Zn", "2c", 0, 0.5, 0.25], ["Si", "2b", 0, 0, 0.5], ["Si", "2d", 0, 0.5, 0.75], ["P", "8g", 0.2201, 0.2413, 0.6289]], "relaxed_in": "r²SCAN", "starting_structure": "a calculated one from the Open Quantum Materials Database", "slab": {"atoms": 64, "thickness_A": 20.9, "surface_cell": {"a": 5.52, "b": 11.05, "gamma": 90.0}}}, "values": {"mean_surface_energy_J_per_m2": 1.21, "ionisation_energy_eV": [4.75, 4.93], "electron_affinity_eV": [3.15, 3.33], "ionisation_energy_hse06_eV": [4.99, 5.18], "electron_affinity_hse06_eV": [2.98, 3.16], "filled_surface_states_above_valence_top_eV": 0.17, "empty_surface_states_below_conduction_bottom_eV": 0.35, "mean_tensile_surface_stress_averaged_over_directions_N_per_m": 1.6, "outer_atoms_move_out_from_slab_middle_A": [{"Mg": -0.46, "Si": -0.66}, {"Mg": -0.64, "Si": -0.71}]}, "ground_state": {"method": "r²SCAN", "program": "dft", "energy_above_hull_meV_per_atom": 16, "magnetic_order": "none"}, "notes_on_the_results": {"notes": ["Relaxing forms new P–P bonds of 2.28 Å.", "It moves Si atoms by up to 1.1 Å, so the values are of a face that has rearranged, and may no longer end as it was cut.", "Another cut of this face gives 1.21 J/m², as the mean of its two sides.", "Another cut of this face, which the learned potential puts about as low or lower, wasn't calculated to the end or failed a check."]}, "run_times": {"this_property": ["The learned potential PET-OMat, first guess at the structure, which DFT may not use (8 atoms): 7 s on 4 vCPUs (AMD EPYC).", "The learned potential PET-OMat, screening and relaxations of candidate slabs, 3 runs (at most 128 atoms): from 67 s (1 face) to 8.3 min (14 faces) on 16 vCPUs, summing to 11 min.", "r²SCAN single point, 31 runs: from 9 s (24 atoms, 16 k-points, cell with vacuum) to 4.4 min (80 atoms, 54 k-points, cell with vacuum) on 16 vCPUs, summing to 39 min.", "r²SCAN single point, 4 runs: from 11 s (8 atoms, 112 k-points) to 18 s (16 atoms, 40 k-points) on 4 vCPUs, summing to 64 s.", "r²SCAN relaxation in a fixed cell (24 atoms, 9 k-points, cell with vacuum, 6 steps): 39 s on 4 vCPUs (AMD EPYC).", "r²SCAN relaxation in a fixed cell, 11 runs (cell with vacuum): from 30 s (40 atoms, 9 k-points, 5 steps) to 4.7 min (80 atoms, 24 k-points, 9 steps) on 16 vCPUs (AMD EPYC), summing to 15 min.", "r²SCAN single point with band energies, 4 runs (cell with vacuum): from 50 s (40 atoms, 16 k-points, bands at 20 k-points) to 5.1 min (80 atoms, 54 k-points, bands at 17 k-points) on 16 vCPUs (AMD EPYC), summing to 9.6 min.", "r²SCAN single point with band energies (8 atoms, 4×4×4 k-mesh, bands at 1 k-point): 6 s on 4 vCPUs (AMD EPYC).", "HSE06 single point with band energies (8 atoms, 4×4×4 k-mesh, bands at 1 k-point): 10 s on 16 vCPUs (AMD EPYC).", "HSE06 single point, 5 runs (cell with vacuum): from 98 s (24 atoms, 4 k-points) to 30 min (48 atoms, 8 k-points) on 16 vCPUs (AMD EPYC), summing to 98 min.", "Together these used 46 vCPU-hours.", "These runs were for 7 cuts of its faces together."]}}